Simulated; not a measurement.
{"formula": "C13H9BrN2O2", "space_group": "P2_1", "property": "relaxed structure and formation energy", "method": {"name": "r²SCAN+rVV10", "program": "dft", "known_error": "On molecular and organic crystals with hydrogen in our tests, none with a Hubbard U, it put 14 formation energies 0.1 eV per atom below their measured enthalpies, and made volumes 5% too small, on average. Its competing phases and elements may have used any of our builds. Put on one zero, their energies agreed within 0.13 meV per atom in nine of ten, but about one magnetic run in fifty ended in another state."}, "notes": ["The hull is built from a list of measured and predicted phases of these elements, in the same method. Most of those were relaxed by a learned potential and then loosely by DFT, which in a few left the potential's cell as it was.", "The formation energy leaves out zero-point energy, which matters with so much hydrogen.", "The cohesive energy is relative to free atoms, and not to free molecules.", "An organic compound can lie far above the hull and still keep, since its bonds change only over high barriers.", "The groups are judged by their atoms' distances, and leave out bonds to metals.", "A label such as C1 counts that element's sites, in the structure's order.", "The formation energy is relative to graphite, H₂ molecules, O₂ molecules, N₂ molecules and solid Br₂.", "Our list of phases has no other structure of this formula, so none was compared.", "In a crystal of molecules, the gap in r²SCAN+rVV10 was typically 35 to 45% narrower than by G₀W₀ in our tests."], "values": {"formation_energy_eV_per_atom": -0.063, "energy_above_hull_meV_per_atom": 339, "cohesive_energy_eV_per_atom": 5.17, "band_gap_eV": 2.1, "gap_is_direct": true, "least_direct_gap_eV": 2.1, "density_g_per_cm3": 1.86, "volume_Å3_per_atom": 10.06, "magnetic_order": "none", "covalent_groups_of_non_metals_per_formula_unit": {"C13H9BrN2O2": 1}, "dimensions_of_bonding": 0, "is_polar": true, "nearest_neighbours_Å": {"H–O": 0.99, "C–H": 1.08, "C–O": 1.23, "N–N": 1.26, "C–C": 1.37, "C–Br": 1.9}, "neighbours": {"C1, C3, C4, C6, C10, C11 and C13": "1 H at 1.08 to 1.09 Å and 2 C at 1.37 to 1.41 Å (C–C–C 119 to 121°)", "C2 and C5": "2 C at 1.39 to 1.41 Å and 1 N at 1.40 Å", "C7": "1 H at 1.10 Å, 1 O at 1.23 Å and 1 C at 1.44 Å (O–C–C 123°)", "C8": "3 C (1 at 1.40, 1 at 1.42 and 1 at 1.44 Å)", "C9": "2 C at 1.39 Å (122° apart) and 1 Br at 1.90 Å", "C12": "1 O at 1.33 Å and 2 C at 1.40 and 1.42 Å", "H1, H2, H3, H4, H5, H6, H7 and H9": "1 C at 1.08 to 1.10 Å", "H8": "1 O at 0.99 Å, facing 1 O at 1.78 Å (O–H···O 143°)", "O1": "1 C at 1.23 Å", "O2": "1 H at 0.99 Å and 1 C at 1.33 Å", "N1 and N2": "1 N at 1.26 Å and 1 C at 1.40 Å (N–N–C 114 to 115°)", "Br": "1 C at 1.90 Å"}, "lowest_mixture_of_other_formulas": [{"formula": "C", "share_of_atoms": 0.463}, {"formula": "(NH4)2CO3·H2O", "space_group": "Pnma", "share_of_atoms": 0.315, "formation_energy_eV_per_atom": -0.855, "structure_is_from": "OQMD"}, {"formula": "NH4Br", "space_group": "P-43m", "share_of_atoms": 0.222, "formation_energy_eV_per_atom": -0.6, "structure_is_from": "the Materials Project"}], "energy_above_that_mixture_meV_per_atom": 339}, "structure": {"cell": {"a": 3.747, "b": 5.714, "c": 25.452, "beta": 94.29}, "sites": [["C", "2a", 0.0379, 0, 0.1295], ["C", "2a", 0.0941, 0.9268, 0.1818], ["C", "2a", 0.1366, 0.8587, 0.0887], ["C", "2a", 0.0843, 0.6004, 0.6441], ["C", "2a", 0.0972, 0.6713, 0.6963], ["C", "2a", 0.2505, 0.7085, 0.1931], ["C", "2a", 0.2237, 0.6614, 0.5521], ["C", "2a", 0.2208, 0.7439, 0.6057], ["C", "2a", 0.2925, 0.6435, 0.101], ["C", "2a", 0.2377, 0.8937, 0.71], ["C", "2a", 0.3515, 0.5661, 0.1529], ["C", "2a", 0.3664, 0.9654, 0.6204], ["C", "2a", 0.3697, 0.0384, 0.673], ["H", "2a", -0.0279, 0.4309, 0.6327], ["H", "2a", 0.091, 0.9153, 0.0482], ["H", "2a", 0.0862, 0.6683, 0.8791], ["H", "2a", 0.1034, 0.4881, 0.5436], ["H", "2a", 0.2881, 0.6528, 0.2336], ["H", "2a", 0.2382, 0.9477, 0.7507], ["H", "2a", 0.4743, 0.3975, 0.1617], ["H", "2a", 0.4848, 0.0364, 0.5508], ["H", "2a", 0.5179, 0.7084, 0.3163], ["O", "2a", 0.3556, 0.7732, 0.5168], ["O", "2a", 0.4989, 0.6102, 0.4139], ["N", "2a", -0.0282, 0.5144, 0.7331], ["N", "2a", 0.0205, 0.5823, 0.7803], ["Br", "2a", 0.427, 0.4481, 0.0455]], "relaxed_in": "r²SCAN+rVV10", "before_relaxation": {"source": "a measured one from the Crystallography Open Database", "space_group": "P2_1", "cell": {"a": 3.891, "b": 5.804, "c": 25.745, "beta": 92.1}, "sites": [["C", "2a", 0.0068, 0, 0.1288], ["C", "2a", 0.055, 0.9296, 0.1801], ["C", "2a", 0.1113, 0.8622, 0.0885], ["C", "2a", 0.1269, 0.6098, 0.6468], ["C", "2a", 0.1484, 0.676, 0.6985], ["C", "2a", 0.2105, 0.7189, 0.1915], ["C", "2a", 0.231, 0.6738, 0.5544], ["C", "2a", 0.2495, 0.7524, 0.6078], ["C", "2a", 0.2658, 0.6527, 0.1009], ["C", "2a", 0.2927, 0.8898, 0.711], ["C", "2a", 0.3148, 0.5799, 0.1516], ["C", "2a", 0.3955, 0.965, 0.6216], ["C", "2a", 0.4157, 0.0322, 0.6735], ["H", "2a", 0.0295, 0.4683, 0.6379], ["H", "2a", 0.0791, 0.9084, 0.054], ["H", "2a", 0.0969, 0.6413, 0.8785], ["H", "2a", 0.1284, 0.5319, 0.5473], ["H", "2a", 0.2438, 0.672, 0.2258], ["H", "2a", 0.3057, 0.9368, 0.7456], ["H", "2a", 0.4174, 0.4382, 0.1589], ["H", "2a", 0.476, 0.0676, 0.556], ["H", "2a", 0.4874, 0.6735, 0.3172], ["O", "2a", 0.3426, 0.783, 0.5178], ["O", "2a", 0.4789, 0.6153, 0.4133], ["N", "2a", 0.0205, 0.5182, 0.7356], ["N", "2a", 0.0657, 0.5855, 0.7818], ["Br", "2a", 0.4113, 0.4612, 0.0459]]}}, "measured": ["Measured at 296 K: a = 3.891 Å, b = 5.804 Å, c = 25.745 Å and β = 92.10° (Acta Crystallographica E, 2005; COD 2207440). The relaxed volume is 6.5% smaller. In the measured cell, the relaxed fractional coordinates put every atom but H within 0.23 Å of its measured place, and every H within 0.32 Å. A measured place of H is often rough, above all where it was found with X-rays, which hardly see H and put it too near the atom that it is bonded to."], "notes_on_the_results": {"notes": ["DFT reaches this structure both by itself and after a learned potential has taken the relaxation's first steps. No distortion of lower symmetry was looked for, except any that an order of spins or orbitals brings, so the crystal may be unstable against one.", "Its volume ends 6% smaller than in the measured structure from which it began. The calculation leaves out thermal and zero-point expansion.", "The strongest bonds, judged by their lengths, form separate C₁₃H₉O₂N₂Br groups, and the shortest contact between those is H–H at 2.14 Å. Between atoms other than H it is O–O at 2.87 Å.", "No moments survive from a start with parallel spins.", "The band gap is direct, at the zone-boundary point k = (0.5, 0, −0.5). The valence bands are as high at a point near k = (0.37, 0.11, −0.04), to within 0.01 eV. Here k is in the reciprocal axes of the conventional cell."]}, "run_times": {"relaxation_and_ground_state": ["The learned potential PET-MAD, first guess at the structure, which DFT may not use (54 atoms): 35 s on 4 vCPUs (AMD EPYC).", "r²SCAN+rVV10 single point, 2 runs (54 atoms, 20 k-points, spin-polarised): 14 s each on 16 vCPUs (AMD EPYC).", "r²SCAN+rVV10 relaxation, 5 runs (54 atoms): from 16 s (24 k-points, 2 steps) to 73 s (20 k-points, 16 steps) on 16 vCPUs, summing to 2.5 min.", "r²SCAN+rVV10 single point with band energies, 2 runs (54 atoms, 24 k-points): 19 s (bands at 52 k-points) and 22 s (bands at 59 k-points) on 16 vCPUs (AMD EPYC).", "Together these used 61 vCPU-minutes."]}}